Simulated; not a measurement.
{"formula": "MgZrTa", "space_group": "Cmme", "property": "optical response and colour of a metal", "method": {"name": "r²SCAN", "program": "dft", "known_error": "In our tests on 21 metals, its reflectance near 633 nm missed the measured one by 4 percentage points in the median, but by 19 to 28 in copper, TiN and AuAl₂, and in an earlier test by 38 in VN."}, "notes": ["The spectrum is that of independent particles, without local fields or spin–orbit coupling. The free electrons' damping isn't calculated, but taken as 0.1 eV. The transitions between bands are smeared by 0.1 eV, and their lifetimes, which would smooth peaks and dips, are left out.", "A reflectance is a flat surface's at normal incidence, and the colour is that of its mirror reflection in daylight. They and ε are means over polarisations. The film is free-standing and has that mean ε, and the sunlight is AM1.5G. The sphere is far smaller than the wavelength, and a value for a range is a mean over photon energy.", "The lowest plasmon is taken as the first energy at which ε₁ rises through zero with an ε₂ under 2, or under 5 if that zero is sharp. The strongest peak of energy loss can lie far higher. Over 8 eV ε₁ often grazes zero, so the plasmon can be many eV wide, and another zero could have counted. Its energy hasn't been tested against measurement."], "values": {"unscreened_plasma_energy_of_free_electrons_eV": 4.17, "least_unscreened_plasma_energy_over_polarisations_eV": 2.43, "polarisation_of_plasmon_and_onset": "along a", "lowest_plasmon_eV": 17.64, "interband_onset_eV": null, "reflectance_percent": {"450 nm": 57, "550 nm": 61, "633 nm": 65, "650 nm": 65}, "permittivity_at_633_nm": {"ε1": -11, "ε2": 21}, "interband_ε2": {"0.5 eV": 127, "0.75 eV": 84, "1 eV": 52, "1.25 eV": 29, "1.5 eV": 27, "2 eV": 19, "3 eV": 13, "5 eV": 9.4}, "plasmonic_quality_−ε1/ε2_at_633_nm": 0.53, "colour_CIELAB": {"L*": 83, "a*": 1, "b*": 4, "C*": 4}, "sunlight_absorbed_by_an_opaque_piece_percent": 32, "daylight_through_a_10_nm_film_percent": 23, "width_of_hyperbolic_range_eV": 0.0, "absorption_of_a_small_sphere_in_water_um2_per_um3": {"400 to 700 nm": 16, "700 to 1350 nm": 4.1}, "mean_interband_ε2_from_800_to_2500_nm": 59}, "structure": {"cell": {"a": 3.527, "b": 4.838, "c": 14.689}, "sites": [["Mg", "4g", 0, 0.25, 0.0869], ["Zr", "4g", 0, 0.25, 0.7312], ["Ta", "4g", 0, 0.25, 0.4269]], "relaxed_in": "r²SCAN", "starting_structure": "a calculated one from the Alexandria database"}, "ground_state": {"method": "r²SCAN", "program": "dft", "energy_above_hull_meV_per_atom": 78, "magnetic_order": "none"}, "notes_on_the_results": {"notes": ["The free electrons' plasma energy is 4.17 eV (5.1 along a, 4.5 along b and 2.4 along c). The plasmon is given for light polarised along a, where the crystal conducts best. With the transitions between bands, the lowest plasmon lies at 17.64 eV, where that polarisation's ε₁ rises through zero and ε₂, with the free electrons' part, is 0.34.", "For light polarised along a, the ε₂ of the transitions between bands is already over 1 at 0.3 eV, the lowest energy that is looked at, so no onset is given. A clear window, in which it stays under 1 just above the plasmon, is looked for only where the plasmon lies under 5 eV.", "At 633 nm, by axis, ε is −2.4 + 18i along a, −13 + 19i along b and −18 + 26i along c. Depending on the polarisation, it reflects 55% along a, 68% along b and 72% along c, a contrast of 18 points by the unrounded values.", "The absorption of a small sphere of it in water has no strong, clear peak between 0.5 and 5 eV, but rises to 58 μm² per μm³ by 5 eV. The sphere's plasmon needs ε₁ near −3.5 and a small ε₂.", "From 0.3 eV, the lowest energy that is looked at, to 0.69 eV, ε₁ is negative for one polarisation and positive for another. But to count as hyperbolic it has to be larger in size than ε₂ in both, and no such range is 0.05 eV wide. Within that stretch it comes nearest at 0.44 eV, where ε is −114 + 150i along a, −90 + 190i along b and 64 + 119i along c."]}, "run_times": {"this_property": ["r²SCAN single point with independent-particle optics (6 atoms, 567 k-points, 94 bands, k·p interpolation between the k-points): 1.7 min on 4 vCPUs (Intel Xeon)."]}}